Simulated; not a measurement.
{"formula": "ThNCl", "space_group": "P4/nmm", "property": "Seebeck coefficient against doping and temperature", "of": {"carriers": "electrons"}, "method": {"name": "Boltzmann equation at a constant relaxation time, on HSE06's bands with spin–orbit coupling, as our own script fitted them to its levels and r²SCAN's", "program": "The DFT code and BoltzTraP2 26.3.1", "known_error": "In our only tests with gaps over 1 eV in r²SCAN, on three oxides and TiCoSb, whose gaps reach 2.2 eV, it fell short of all 14 measured coefficients, typically by a third."}, "notes": ["BoltzTraP2 interpolated the bands from 429 k-points that symmetry leaves distinct, and misses further points near the edges by about 1 meV.", "Each mass is that of one parabolic band with as many electrons and the same conductivity or Seebeck coefficient.", "The values without an axis are for grains of all orientations side by side.", "While one sign of carrier conducts, the coefficient depends on how the relaxation time changes with energy, and not on its length. The second set of values has scattering in proportion to the density of states, which in doped crystals missed measurements by more, nearly always falling short, and sometimes had the wrong sign.", "The highest power factor is sought among the dopings of 10¹⁷ to 10²¹ per cm³ that give the coefficient the carriers' own sign, and leave the Fermi level within 0.5 eV of the gap.", "Doping only moves the Fermi level in the static crystal's bands, which is crude at 10²¹ per cm³. Phonon drag and polarons are left out, and whether the crystal can be so doped or so heated isn't calculated.", "The remaining notes are on the crystal's structure and ground state.", "The gap in r²SCAN is typically 20 to 30% too narrow, by our tests."], "caution": "Some of these results are doubtful; see the notes after them.", "structure": {"origin_choice": 2, "cell": {"a": 4.089, "c": 7.01}, "sites": [["Th", "2c", 0.25, 0.25, 0.1646], ["N", "2a", 0.75, 0.25, 0], ["Cl", "2c", 0.25, 0.25, 0.6227]], "relaxed_in": "r²SCAN", "starting_structure": "a calculated one from the Materials Project"}, "values": {"net_doping_per_cm3": [1e+18, 1e+19, 1e+20, 1e+21], "seebeck_coefficient_microvolt_per_K": {"300 K": [-432, -238, -83, null], "600 K": [-521, -325, -145, null], "900 K": [-575, -377, -190, null]}, "seebeck_coefficient_with_scattering_by_density_of_states_microvolt_per_K": {"300 K": [-384, -195, -55, null], "600 K": [-473, -278, -106, null], "900 K": [-524, -328, -144, null]}, "seebeck_coefficient_by_axis_microvolt_per_K": {"a": {"300 K": [-431, -238, -82, null], "600 K": [-521, -325, -146, null], "900 K": [-575, -378, -190, null]}, "c": {"300 K": [-433, -240, -83, null], "600 K": [-522, -325, -145, null], "900 K": [-573, -376, -187, null]}}, "conductivity_over_relaxation_time_1e18_per_ohm_m_s": {"300 K": [0.046, 0.46, 4.4, null], "600 K": [0.045, 0.44, 4.3, null], "900 K": [0.043, 0.43, 4.2, null]}, "conductivity_over_relaxation_time_by_axis_1e18_per_ohm_m_s": {"a": {"300 K": [0.052, 0.52, 5.0, null], "600 K": [0.051, 0.5, 4.9, null], "900 K": [0.049, 0.49, 4.8, null]}, "c": {"300 K": [0.033, 0.33, 3.2, null], "600 K": [0.033, 0.32, 3.2, null], "900 K": [0.031, 0.31, 3.1, null]}}, "fermi_level_above_the_conduction_band_bottom_eV": {"300 K": [-0.06, 0.0, 0.12, null], "600 K": [-0.19, -0.06, 0.1, null], "900 K": [-0.33, -0.14, 0.07, null]}, "conductivity_mass_in_electron_masses": {"300 K": [0.61, 0.62, 0.64, null], "600 K": [0.63, 0.63, 0.65, null], "900 K": [0.65, 0.65, 0.67, null]}, "seebeck_mass_in_electron_masses": {"300 K": [0.62, 0.62, 0.62, null], "600 K": [0.62, 0.62, 0.63, null], "900 K": [0.63, 0.63, 0.63, null]}, "highest_power_factor_over_relaxation_time_1e10_W_per_m_K2_s": {"300 K": 3.3, "600 K": 9.2, "900 K": 16}, "doping_at_that_power_factor_per_cm3": {"300 K": 4e+19, "600 K": 1e+20, "900 K": 2e+20}, "seebeck_coefficient_at_that_power_factor_microvolt_per_K": {"300 K": -136, "600 K": -130, "900 K": -140}, "gap_of_these_bands_eV": 3.62}, "ground_state": {"method": "r²SCAN", "program": "dft", "energy_above_hull_meV_per_atom": 0, "magnetic_order": "none"}, "notes_on_the_results": {"notes": ["The bands are r²SCAN's, corrected by a fit to HSE06's own levels at 57 k-points. Near the edges the fit misses a point that is left out of it by about 2 meV, on average.", "The bands have a gap of 3.62 eV, against a gap of 2.82 eV in r²SCAN with spin–orbit coupling. HSE06 places f bands only roughly, so these results would be unreliable if the narrow f bands of Th lay near a band edge, which this calculation doesn't tell.", "Within 0.3 eV of their bottom, the conduction bands have minima at Γ (one valley).", "A null Seebeck coefficient at one doping is where the Fermi level would lie over 0.5 eV beyond the gap, which wasn't calculated."]}, "run_times": {"this_property": ["r²SCAN+SOC single point with band energies, 4 runs (6 atoms, 72 k-points): from 8 s (bands at 76 k-points) to 15 s (bands at 192 k-points) on 16 vCPUs (AMD EPYC), summing to 46 s.", "r²SCAN+SOC single point with band energies (6 atoms, 72 k-points, bands at 12 k-points): 11 s on 4 vCPUs (AMD EPYC).", "Gaussian-process model of a hybrid's correction to the bands, 3 runs: 1 s each on 4 vCPUs (Intel Xeon), summing to 3 s.", "HSE06+SOC single point with band energies, 2 runs (6 atoms, 75 k-points, light settings): 35 s (bands at 20 k-points) and 37 s (bands at 25 k-points) on 16 vCPUs (AMD EPYC).", "BoltzTraP2, band interpolation and Boltzmann transport (6 atoms, 7 bands, 429 irreducible k-points): 5 s on 4 vCPUs (Intel Xeon).", "BoltzTraP2, band interpolation and search for valleys (6 atoms, 7 bands, 429 irreducible k-points): 3 s on 4 vCPUs (Intel Xeon).", "Together these used 33 vCPU-minutes."]}}